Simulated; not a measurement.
{"material": "amorphous SiO₂/largely crystalline HfO₂ with an oxide layer of 75% Tb and 25% P", "family": "dipole layers between amorphous silica and largely crystalline hafnia", "design": {"dopant": "Tb", "codopant": "P", "share": 25}, "added_cations_1e14_per_cm2": {"P": 1.81, "Tb": 5.44}, "method": "Learned potentials made this structure. NEP89 quenched the two films, and PET-MAD relaxed them, and then, with every mass set to 25 u, melted the middle of the stack at 5000 K, held it at 3200 K for 4.5 ps, cooled it to 1400 K in 9 ps and then to 100 K, and relaxed it. r²SCAN in our DFT code at 500 eV (PAW, Γ point, dipole correction) then relaxed it for up to 12 steps, towards 0.12 eV/Å. Atoms tagged 0 stayed where the potentials put them, and those tagged 2 moved as one body. The undoped stacks' and crystalline oxides' values were calculated beforehand in our DFT code, with the same PAW files. A threshold shift is the vacuum step of a blank, which is the same stack with a layer of HfO₂, less this stack's. The learned potential is poor for open 4f shells, so it melted Y in place of Tb, and only the DFT relaxation tells the two apart. There Tb is trivalent, with its 4f electrons held in the core, so their levels are left out of the gap. In trials with P alone, no chain of bonds joined the silica to the hafnia in 3 of 16 cells. The shift of such a cell is that of two separate faces with the oxide between them, and not of a bonded gate stack.", "check_against_measurements": "This method missed its check: for six elements, differences between mean shifts were 0.32 V off, where 0.25 was allowed and predicting no change gives 0.44. That supports a large change's direction, and not its size. The other quantities are unchecked. No measured shift was compared for P. No measured shift was compared for Tb.", "limits": "There is no silicon channel, gate metal or fixed charge, and the layer was put at the interface by hand. The potentials have no explicit long-range electrostatics. PET-MAD's energies favour large dipoles more than r²SCAN's do, so it probably exaggerates differences between layers. The slab's free faces can set its gap. The melt's height is fixed by an assumed volume for each oxide, which the added thickness mostly repeats.", "note": "This is one small glass. Its step scatters from glass to glass by 0.6 to 1.2 V, depending on the layer, so only the mean of many is a prediction. A state's shares are as our DFT code divides it among the atoms, and another division would give other shares.", "caution": "Some of these results are doubtful; see the notes after them.", "zero_of_the_shifts": "The blank only adds HfO₂ to HfO₂, which should shift nothing, yet its vacuum step lies 0.26 ± 0.05 V from that of the stack with no layer, for an unknown cause. So the zero of these shifts is unsure by about that much, and those from the blank were mostly more negative than the measured ones.", "threshold_shift_of_all_cells_V": {"mean": -0.314, "standard_error": 0.079, "cells": 126, "mean_from_the_stack_with_no_layer": -0.048}, "r2SCAN": {"vacuum_step_hafnia_less_silica_eV": -1.312, "slab_gap_eV": 4.088, "highest_filled_state_shares": {"O": 0.94, "Si": 0.0, "Hf": 0.03, "P": 0.0, "Tb": 0.03}, "lowest_empty_state_shares": {"O": 0.39, "Si": 0.0, "Hf": 0.6, "P": 0.0, "Tb": 0.0}, "threshold_shift_V": 0.022, "largest_force_left_eV_per_angstrom": 0.07, "dopants": {"P": {"effective_coordination_number": 3.98, "oxygen_bond_angstrom": 1.536, "share_of_its_oxygens_on_Si": 0.0, "share_of_its_oxygens_on_Hf": 0.62}, "Tb": {"effective_coordination_number": 5.09, "oxygen_bond_angstrom": 2.244, "share_of_its_oxygens_on_Si": 0.22, "share_of_its_oxygens_on_Hf": 0.67}}, "Si_O_Si_bridges": 46, "oxygens_on_one_Si": 4, "O_O_bonds": 0}, "structure_from_the_learned_potentials": {"cell_angstrom": [10.5, 10.5, 30.0], "elements": "O Si O Si O O O Si Si Si Si O O O O O O O Si O O O O O O O O Si Si O O O Si Si Si Si O O O O O Si O Si Si O O Si O O O Si Si Si O O Si O O O O O O O O O O Si Si O O Si O O O Hf Hf O O O O Hf Hf O O Hf O O O Hf Hf O Hf O O O O O O Hf Hf Hf O Hf Hf O O O O O O O O O Hf Hf Hf O O O O Hf Hf O O O Hf O O Hf O Hf Hf O Hf O O O O Hf O O O O O O O P O Tb O Tb Tb Tb O O Tb P O O Tb O O O O O", "tags": "0001110010001000011100110010001011000011000011100001111111001111101111101221112211222212211111211122221112111111111222212222221111212121221222221111111111111111111111", "positions_angstrom": [[5.39, 8.342, 6.048], [2.246, 3.444, 6.132], [2.34, 6.485, 8.116], [3.577, 8.948, 11.071], [9.13, 5.282, 10.858], [3.317, 10.065, 16.591], [1.194, 2.421, 5.414], [0.856, 8.887, 6.631], [7.802, 4.605, 10.277], [4.861, 2.137, 6.747], [2.404, 6.354, 6.487], [0.125, 1.775, 7.74], [9.735, 9.15, 10.619], [1.341, 10.381, 6.193], [5.27, 7.155, 8.364], [6.27, 3.005, 6.759], [5.158, 4.375, 8.607], [3.251, 3.893, 10.29], [1.932, 1.092, 11.232], [7.84, 5.637, 13.455], [3.773, 2.955, 5.84], [7.704, 4.504, 8.642], [5.064, 5.488, 15.964], [3.285, 4.524, 13.078], [3.962, 6.274, 6.118], [1.108, 8.76, 8.228], [2.495, 8.035, 10.331], [6.443, 4.4, 7.611], [5.823, 9.786, 6.662], [7.312, 9.922, 6.073], [7.52, 10.448, 10.691], [1.628, 7.661, 5.892], [6.511, 5.445, 12.622], [6.396, 2.681, 11.82], [0.986, 2.712, 8.72], [5.941, 8.342, 9.219], [6.418, 5.698, 6.619], [5.719, 9.681, 8.291], [3.124, 10.493, 11.073], [0.622, 0.426, 11.854], [4.353, 1.982, 8.298], [0.433, 1.247, 6.236], [5.031, 0.62, 6.188], [8.786, 10.09, 6.626], [10.212, 9.625, 12.138], [5.062, 8.626, 10.534], [3.762, 8.566, 12.665], [1.553, 7.498, 9.13], [9.752, 8.802, 6.363], [9.444, 0.815, 5.774], [1.853, 4.984, 5.797], [2.573, 3.909, 11.805], [0.153, 5.134, 10.416], [5.246, 8.18, 13.381], [0.434, 8.686, 13.22], [2.368, 2.316, 12.184], [7.335, 10.396, 12.311], [5.278, 2.447, 10.676], [0.121, 3.906, 9.367], [8.699, 10.322, 8.241], [7.541, 8.198, 9.442], [6.623, 5.499, 10.975], [5.477, 6.633, 13.028], [0.423, 6.592, 9.785], [1.624, 1.696, 9.78], [2.088, 3.343, 7.731], [1.173, 4.732, 11.589], [8.449, 9.554, 9.682], [4.462, 3.166, 9.458], [7.715, 3.128, 10.978], [6.669, 1.329, 12.682], [5.295, 6.881, 6.762], [4.843, 8.475, 14.903], [7.699, 0.55, 24.581], [7.371, 9.3, 22.768], [4.814, 5.924, 20.522], [8.94, 1.134, 17.622], [0.731, 7.62, 20.97], [10.14, 0.555, 24.53], [4.842, 9.307, 22.572], [7.358, 2.631, 16.979], [8.51, 7.266, 18.159], [1.008, 4.05, 23.057], [2.448, 4.049, 24.583], [4.889, 7.555, 24.53], [8.844, 5.8, 24.157], [1.829, 2.279, 18.426], [7.699, 4.05, 24.586], [2.121, 2.3, 22.769], [1.921, 2.296, 20.365], [6.928, 9.336, 20.066], [5.55, 2.614, 18.531], [0.955, 4.002, 17.342], [3.478, 0.933, 20.561], [2.449, 0.549, 24.583], [8.496, 0.31, 15.957], [6.273, 0.619, 20.935], [0.831, 0.567, 20.919], [7.371, 2.302, 22.77], [3.593, 5.8, 24.158], [3.594, 9.299, 24.157], [6.258, 4.052, 23.058], [0.13, 4.899, 15.887], [0.075, 5.796, 20.444], [10.294, 9.381, 20.184], [2.121, 9.3, 22.768], [6.174, 4.08, 20.821], [6.088, 7.439, 20.905], [8.598, 8.257, 20.329], [0.84, 4.008, 20.911], [4.963, 2.316, 16.064], [8.83, 5.668, 19.616], [9.688, 3.076, 18.042], [10.308, 8.156, 18.477], [5.03, 2.302, 20.495], [1.007, 0.55, 23.057], [8.845, 2.301, 24.158], [10.14, 4.056, 24.527], [10.094, 2.308, 22.573], [1.321, 8.012, 16.121], [7.699, 7.55, 24.582], [1.008, 7.551, 23.055], [8.844, 9.3, 24.157], [2.448, 7.549, 24.581], [10.092, 9.31, 22.571], [10.092, 5.809, 22.572], [3.45, 9.284, 20.551], [8.627, 0.08, 19.339], [1.076, 5.751, 18.614], [1.702, 7.642, 17.984], [2.121, 5.799, 22.768], [1.919, 0.955, 16.709], [6.258, 7.55, 23.057], [0.204, 0.249, 17.407], [6.258, 0.55, 23.056], [7.766, 5.581, 17.279], [7.371, 5.8, 22.771], [10.14, 7.556, 24.528], [1.967, 9.25, 19.218], [3.594, 2.3, 24.159], [4.843, 2.306, 22.574], [4.889, 4.054, 24.53], [4.889, 0.552, 24.529], [4.842, 5.809, 22.573], [3.077, 4.789, 17.137], [3.519, 3.629, 20.467], [1.305, 0.186, 14.962], [4.306, 5.716, 17.254], [8.828, 10.116, 12.942], [9.926, 9.434, 15.328], [3.785, 7.18, 17.429], [5.186, 9.081, 17.046], [2.53, 8.999, 14.646], [3.713, 3.847, 15.036], [6.964, 8.442, 18.214], [6.407, 9.191, 12.874], [8.757, 5.684, 15.355], [5.955, 1.984, 17.15], [8.911, 7.664, 16.175], [5.17, 5.446, 18.518], [7.57, 4.105, 18.741], [4.912, 9.368, 19.332], [6.18, 0.507, 17.38], [1.949, 2.81, 15.899], [3.375, 7.216, 20.414], [5.975, 3.872, 12.88]]}, "structure_after_r2SCAN": {"cell_angstrom": [10.5, 10.5, 30.0], "elements": "O Si O Si O O O Si Si Si Si O O O O O O O Si O O O O O O O O Si Si O O O Si Si Si Si O O O O O Si O Si Si O O Si O O O Si Si Si O O Si O O O O O O O O O O Si Si O O Si O O O Hf Hf O O O O Hf Hf O O Hf O O O Hf Hf O Hf O O O O O O Hf Hf Hf O Hf Hf O O O O O O O O O Hf Hf Hf O O O O Hf Hf O O O Hf O O Hf O Hf Hf O Hf O O O O Hf O O O O O O O P O Tb O Tb Tb Tb O O Tb P O O Tb O O O O O", "tags": "0001110010001000011100110010001011000011000011100001111111001111101111101221112211222212211111211122221112111111111222212222221111212121221222221111111111111111111111", "positions_angstrom": [[5.39, 8.342, 6.048], [2.246, 3.444, 6.132], [2.34, 6.485, 8.116], [3.563, 8.988, 11.04], [9.1, 5.307, 10.83], [3.239, 10.286, 16.458], [1.194, 2.421, 5.414], [0.856, 8.887, 6.631], [7.772, 4.625, 10.267], [4.861, 2.137, 6.747], [2.404, 6.354, 6.487], [0.125, 1.775, 7.74], [9.73, 9.181, 10.607], [1.341, 10.381, 6.193], [5.27, 7.155, 8.364], [6.27, 3.005, 6.759], [5.158, 4.375, 8.607], [3.209, 3.916, 10.23], [1.939, 1.13, 11.232], [7.786, 5.719, 13.328], [3.773, 2.955, 5.84], [7.704, 4.504, 8.642], [4.955, 5.601, 15.817], [3.294, 4.647, 12.958], [3.962, 6.274, 6.118], [1.108, 8.76, 8.228], [2.482, 8.061, 10.32], [6.443, 4.4, 7.611], [5.823, 9.786, 6.662], [7.312, 9.922, 6.073], [7.506, 10.484, 10.665], [1.628, 7.661, 5.892], [6.436, 5.497, 12.549], [6.361, 2.716, 11.814], [0.986, 2.712, 8.72], [5.941, 8.342, 9.219], [6.418, 5.698, 6.619], [5.719, 9.681, 8.291], [3.131, 10.537, 11.045], [0.622, 0.471, 11.838], [4.353, 1.982, 8.298], [0.433, 1.247, 6.236], [5.031, 0.62, 6.188], [8.786, 10.09, 6.626], [10.204, 9.672, 12.115], [5.046, 8.644, 10.516], [3.724, 8.616, 12.624], [1.553, 7.498, 9.13], [9.752, 8.802, 6.363], [9.444, 0.815, 5.774], [1.853, 4.984, 5.797], [2.552, 3.96, 11.749], [0.123, 5.144, 10.401], [5.205, 8.233, 13.318], [0.417, 8.729, 13.192], [2.383, 2.368, 12.169], [7.316, 10.438, 12.284], [5.234, 2.474, 10.681], [0.121, 3.906, 9.367], [8.699, 10.322, 8.241], [7.538, 8.209, 9.453], [6.563, 5.518, 10.905], [5.409, 6.687, 12.952], [0.414, 6.598, 9.774], [1.634, 1.707, 9.773], [2.088, 3.343, 7.731], [1.127, 4.738, 11.582], [8.439, 9.571, 9.681], [4.439, 3.176, 9.445], [7.683, 3.157, 10.979], [6.641, 1.361, 12.665], [5.295, 6.881, 6.762], [4.811, 8.556, 14.829], [7.456, 0.776, 24.41], [7.128, 9.526, 22.596], [4.576, 6.132, 20.331], [8.733, 1.298, 17.436], [0.584, 7.832, 20.813], [9.897, 0.781, 24.359], [4.599, 9.532, 22.4], [7.218, 2.856, 16.793], [8.367, 7.442, 18.038], [0.765, 4.276, 22.885], [2.205, 4.274, 24.412], [4.646, 7.78, 24.358], [8.602, 6.026, 23.985], [1.622, 2.439, 18.295], [7.456, 4.276, 24.414], [1.878, 2.526, 22.597], [1.697, 2.504, 20.223], [6.766, 9.564, 19.912], [5.386, 2.849, 18.354], [0.82, 4.17, 17.213], [3.275, 1.144, 20.404], [2.206, 0.775, 24.411], [8.301, 0.422, 15.796], [6.06, 0.851, 20.761], [0.609, 0.794, 20.764], [7.128, 2.527, 22.598], [3.35, 6.025, 23.986], [3.351, 9.524, 23.985], [6.015, 4.277, 22.886], [0.041, 5.036, 15.726], [-0.096, 6.012, 20.292], [10.107, 9.595, 20.029], [1.878, 9.526, 22.597], [5.947, 4.3, 20.668], [5.812, 7.669, 20.739], [8.41, 8.466, 20.218], [0.625, 4.212, 20.759], [4.865, 2.365, 15.905], [8.658, 5.872, 19.507], [9.519, 3.254, 17.882], [10.181, 8.282, 18.398], [4.822, 2.535, 20.32], [0.764, 0.776, 22.886], [8.602, 2.526, 23.987], [9.897, 4.281, 24.355], [9.851, 2.533, 22.401], [1.232, 8.192, 16.149], [7.456, 7.776, 24.411], [0.766, 7.776, 22.883], [8.601, 9.526, 23.986], [2.206, 7.774, 24.409], [9.85, 9.535, 22.399], [9.849, 6.035, 22.4], [3.297, 9.542, 20.376], [8.465, 0.271, 19.188], [0.909, 5.892, 18.486], [1.637, 7.798, 18.013], [1.878, 6.024, 22.597], [1.769, 1.095, 16.582], [6.015, 7.776, 22.885], [0.001, 0.421, 17.228], [6.015, 0.775, 22.885], [7.596, 5.762, 17.188], [7.128, 6.025, 22.599], [9.897, 7.781, 24.356], [1.78, 9.535, 19.086], [3.351, 2.525, 23.987], [4.6, 2.532, 22.403], [4.646, 4.28, 24.358], [4.646, 0.777, 24.357], [4.599, 6.034, 22.401], [2.935, 4.991, 16.988], [3.307, 3.844, 20.28], [1.216, 0.304, 14.844], [4.175, 5.91, 17.079], [8.818, 10.181, 12.904], [9.832, 9.565, 15.269], [3.68, 7.38, 17.179], [5.114, 9.304, 16.891], [2.44, 9.066, 14.608], [3.618, 3.947, 14.941], [6.831, 8.627, 18.097], [6.398, 9.217, 12.821], [8.627, 5.773, 15.269], [5.849, 2.168, 17.023], [8.798, 7.776, 16.074], [5.011, 5.655, 18.363], [7.449, 4.267, 18.636], [4.74, 9.605, 19.156], [6.165, 0.725, 17.371], [1.842, 2.943, 15.793], [3.138, 7.409, 19.952], [5.932, 3.923, 12.851]]}, "notes_on_the_results": {"known_limit": "Where our DFT code holds a lanthanide's 4f shell in the core, it uses pslibrary's PAW files with an added f projector. That projector was set by agreement with VASP, so a repeat in VASP isn't wholly independent. "}, "run_times": ["melt and quench of 2 cells with the learned potential PET-MAD, 64 runs (166 atoms): 2,420 to 5,360 s each on 4 vCPUs (AMD EPYC, Intel Xeon).", "r²SCAN relaxation in our DFT code, 128 runs (166 atoms): 146 to 1,028 s each on 16 vCPUs (AMD EPYC, Intel Xeon).", "HSE06 single point in our DFT code, 4 runs (166 atoms): 544 to 955 s each on 16 vCPUs (AMD EPYC, Intel Xeon)."]}